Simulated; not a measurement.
{"property": "migration barrier of a dopant or an impurity", "host": "SiC", "host_structure": "3C", "guest": "Mo", "defect": "interstitial Mo", "charge": 0, "unpaired_electrons": 0, "choice_of_charge": "A rough first look in r²SCAN tried the charges +4, +3, +2, +1 and 0. This one was taken as the lowest of those over part of the gap. It needn't be the stable one at a given Fermi level.", "definition": "The highest point of the lowest path that was found on which the guest can travel without end in at least one direction, counted from the defect's lowest form (a form is a relaxed local minimum), at a fixed charge and spin. As for diffusion in equilibrium, the path needn't pass through that form, though a guest that starts there has to get out of it first. The guest may take a host atom's site while that atom stays beside it (within 3.3 Å for the lowest form, unless the path has a lower one, and about 4.7 Å on the way, or 0.3 Å more in the larger cell). It leaves out the energy to form the defect, and any trapping at others.", "method": "Plane-wave PAW DFT in our DFT code, on the host's r²SCAN lattice, with the supercell fixed and all atoms free. Forms were relaxed from many starts and joined by climbing-image elastic bands, in r²SCAN at 420 eV, in 128 sites with one mean-value k-point. The search then went on from its low forms and hops in 250 sites with one mean-value k-point. In all it took 76 relaxations and 48 bands in r²SCAN. r²SCAN's barrier is from single points on the deciding structures, at 520 eV with 2×2×2 k-points. HSE06's adds to each of those the change from r²SCAN to HSE06 in the 128-site cell, where both relaxed the forms and the bands. HSE06 had no search of its own. The barrier has no spin polarisation. Single points at 420 eV, with the searches' k-points, then tested the lowest form and the highest saddle against r²SCAN's triplet and, if that lay under 2.5 eV above, against a start with opposite spins. Warnings about magnetism can come from those. There is no zero-point, thermal, spin–orbit or added dispersion term.", "known_errors": "Against measured barriers of interstitials, r²SCAN missed 13 in covalent semiconductors, mostly silicon, by 0.11 eV on average (at worst 0.75 too low); 5 of H, Li and He in TiO₂, SnO₂ and In₂O₃ by 0.42 eV on average (at worst 1.15 too low); and 10 loosely measured ones, most in nitrides, by 0.43 eV on average (at worst 1.15 too low). HSE06 did about as well. None was of a halogen or in HfO₂, ZrO₂ or Al₂O₃, and a measured barrier can include trapping or be along a harder direction. The search can miss a lower form or path. A second one, with other random starts and twice the effort, moved 3 of 97 barriers by over 0.1 eV. VASP, on the same structures, came within 0.02 eV of 18 r²SCAN barriers of closed-shell defects in hosts with a gap, on average, and 0.11 at worst.", "migration_barrier_eV": {"r2SCAN": 2.35, "HSE06": 2.73}, "r2SCAN_barrier_is_for_travel": "in all three dimensions", "directions": {"about": "These are r²SCAN's as relaxed, and those by extent count from form A. Directions and planes are in the conventional cell, and stand for their equivalents, which together may span more dimensions than one path does. All but the lowest had a lighter search, and so are upper bounds.", "r2SCAN_barriers_by_extent_of_travel_eV": {"in all three dimensions": 2.39}}, "path": {"about": "Structures and energies here are r²SCAN's as relaxed, before the final single points, and energies count from form A. A letter stands for all of a form's copies by symmetry, and a hop may be taken either way. Up to five of the lowest forms are listed, with those on the path. Other atoms than those named may lie well off their sites.", "forms": {"A": {"r2SCAN_energy_eV": 0.0, "is": "Mo between the sites. Nearest to the guest are 4 Si at 2.13 to 2.14 Å and 6 C at 2.27 Å."}, "B": {"r2SCAN_energy_eV": 0.59, "is": "Mo between the sites. Nearest to the guest are 1 C at 1.81 Å, 3 C at 2.20 to 2.22 Å and 1 Si at 2.26 Å."}, "C": {"r2SCAN_energy_eV": 1.97, "is": "Mo 0.4 Å from a site of Si, with a displaced Si atom 2.2 Å from it. Nearest to the guest are 3 C at 2.00 to 2.14 Å and 1 Si at 2.21 Å."}, "D": {"r2SCAN_energy_eV": 3.86, "is": "Mo 0.9 Å from a site of Si, with a displaced Si atom 2.2 Å from it. Nearest to the guest are 1 C at 1.76 Å and 1 Si at 2.18 Å."}}, "hops": [{"hop": 1, "between": ["A", "C"], "largest_moves": "Si by 1.8 Å and Mo by 1.4 Å", "r2SCAN_energies_along_it_eV": [0.0, 0.61, 1.83, 2.39, 2.16, 1.97], "is_the_highest": true}, {"hop": 2, "between": ["C", "C"], "largest_moves": "Mo by 0.7 Å", "r2SCAN_energies_along_it_eV": [1.97, 2.04, 2.08, 2.13, 2.01]}], "a_sequence_of_hops_that_repeats": [1, 2, 1], "at_the_highest_saddle": "Nearest to the guest are 3 C at 2.02 to 2.19 Å, 1 Si at 2.10 Å and 3 Si at 2.45 to 2.51 Å."}, "r2SCAN_as_relaxed_by_sites_in_the_supercell_eV": {"128": 2.54, "250": 2.39, "128, for the larger cell's form and saddle": 2.54}, "structures": {"about": "The cells are the host's r²SCAN ones. The atoms are those within 4.5 Å of the guest, in Å from it, as r²SCAN relaxed them. The saddle needn't lie beside the lowest form.", "space_group": "F-43m (216)", "conventional_cell_ang": [[4.356, 0.0, 0.0], [0.0, 4.356, 0.0], [0.0, 0.0, 4.356]], "supercell_ang": [[0.0, 10.891, 10.891], [10.891, 0.0, 10.891], [10.891, 10.891, 0.0]], "lowest_form": ["Mo 0.00 0.00 0.00", "Si -1.24 1.23 -1.23", "Si -1.24 -1.23 1.23", "Si 1.23 -1.24 -1.24", "Si 1.23 1.24 1.24", "C 2.27 0.00 0.00", "C 0.00 0.01 2.27", "C 0.00 -0.01 -2.27", "C 0.00 -2.27 -0.01", "C 0.00 2.27 0.01", "C -2.27 0.00 0.00", "Si 1.10 -3.29 1.10", "Si 1.10 -1.09 3.29", "Si 1.10 1.09 -3.29", "Si 1.10 3.29 -1.09", "Si -3.29 -1.10 -1.10", "Si -3.29 1.10 1.10", "Si 3.29 -1.10 1.10", "Si 3.29 1.10 -1.10", "Si -1.10 -1.10 -3.29", "Si -1.10 -3.29 -1.10", "Si -1.10 1.10 3.29", "Si -1.10 3.29 1.10", "C 2.18 -2.18 2.18", "C 2.18 2.18 -2.18", "C -2.18 -2.18 -2.18", "C -2.18 2.18 2.18", "C -2.26 2.26 -2.26", "C -2.26 -2.26 2.26", "C 2.26 -2.26 -2.26", "C 2.26 2.26 2.26"], "highest_saddle": ["Mo 0.00 0.00 0.00", "C -0.75 0.67 -1.75", "C 1.75 0.67 0.75", "Si 0.65 -1.89 -0.63", "C -0.73 -1.93 0.73", "Si -1.68 -0.58 1.68", "Si 0.56 1.69 1.77", "Si -1.78 1.69 -0.56", "C -0.57 2.69 0.57", "C -0.55 0.50 2.78", "C -2.80 0.50 0.55", "Si 0.51 1.59 -2.71", "Si 2.72 1.59 -0.51", "Si -1.66 -0.60 -2.70", "Si 2.70 -0.60 1.65", "C 1.88 -2.03 -1.87", "Si 0.51 -2.84 1.76", "Si -1.76 -2.84 -0.51", "C 1.61 2.66 -1.61", "C 1.61 -1.70 2.75", "C -2.76 -1.70 -1.61", "Si 0.53 3.76 -0.53", "Si 2.73 -0.63 -2.73", "Si 0.53 -0.60 3.85", "Si -3.85 -0.60 -0.53", "Si 0.57 -2.88 -2.87", "Si 2.87 -2.88 -0.57", "C 1.60 0.47 -3.77", "C 3.77 0.47 -1.61", "C 1.60 -3.84 0.53", "C -0.55 -1.70 -3.80", "C 3.80 -1.70 0.55", "C -0.54 -3.84 -1.61", "C -2.81 2.73 -1.65", "C 1.64 2.73 2.81", "C -2.76 -1.69 2.76", "Si -1.66 3.76 1.66", "Si -1.66 1.58 3.85", "Si -3.86 1.58 1.66"]}, "warnings_in_any_run_including_those_set_aside": {"cutoff_below_recommended": "The cutoff of 420 eV is below the recommended 500 eV.", "changed_orbitals": "An atom's p, d or f electrons moved to other orbitals or atoms between two SCF runs.", "neb_electronic_states": "The barrier may be based on energies from two different electronic states.", "neb_end_point": "The last end point has a residual force of 0.162 eV/Å, so the barrier from this end point is underestimated.", "barrier_in_doubt": "The path is highest at an end point, so it has no barrier, to the accuracy of force_tolerance.", "lost_moment": "An atom or the cell lost its initial magnetic moment."}, "run_times": ["a first look at one charge, with several r²SCAN relaxations side by side, in our DFT code (129 atoms): 351 s on 16 vCPUs (AMD EPYC).", "a stretch of the search, which is many r²SCAN relaxations and elastic bands, in our DFT code, 2 runs (129 to 251 atoms): 1,776 to 6,222 s each on 16 vCPUs (AMD EPYC).", "r²SCAN single point, in our DFT code, 3 runs (129 atoms): 17 to 25 s each on 16 vCPUs (AMD EPYC).", "r²SCAN single point, at the higher cutoff and on the finer mesh, in our DFT code, 2 runs (251 atoms): 101 to 127 s each on 16 vCPUs (AMD EPYC).", "relaxations in r²SCAN and then in HSE06, in our DFT code (129 atoms): 96 s on 16 vCPUs (AMD EPYC).", "elastic bands in r²SCAN and then in HSE06, with their ends' relaxations, in our DFT code (129 atoms): 549 s on 16 vCPUs (AMD EPYC).", "HSE06 single point, in our DFT code (129 atoms): 59 s on 16 vCPUs (AMD EPYC).", "r²SCAN single points that test a closed shell against spin-polarised states, in our DFT code (251 atoms): 374 s on 16 vCPUs (AMD EPYC).", "r²SCAN and HSE06 single points that test a closed shell against spin-polarised states, in our DFT code, 2 runs (129 atoms): 355 to 383 s each on 16 vCPUs (AMD EPYC)."]}